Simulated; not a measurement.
{"series": "Permittivity and gap: rock-salt CaO with 2 M for Ca in 16 formula units, with its cations in a quasi-random order, stress-free", "what_changes": "M", "about": "These values are gathered from the members' own records, and the series may have further members that aren't given here. A pair of members is compared in the methods that have both. The methods disagree on it if two put it in opposite orders, each by more than any stated margin, and it's otherwise too close to tell if one is within that margin. Signs are counted likewise. A percentage is null where the mean size is within the margin. Agreement between methods doesn't show that they're right.", "quantities": [{"quantity": "1000 over the mean static permittivity", "methods_and_checks": ["DFT in VASP at 0 K, in small ordered cells, from structures that the learned potential PET-MAD proposed. Each functional has its own relaxations. Of the checks against measurements that bear on such cells, r²SCAN+rVV10 passed 2 and missed 1, as the members' records say. It missed the check of changes with doping and alloying. A doped cell is one arrangement in one shape of cell, either of which can decide the sign of a change."], "members": [{"member": "Ba", "r²SCAN+rVV10": 46.8, "PBEsol": 39.0, "LDA": 40.0}, {"member": "Be", "r²SCAN+rVV10": 80.9, "PBEsol": 74.1, "LDA": 78.4}, {"member": "Mg", "r²SCAN+rVV10": 59.9, "PBEsol": 55.3, "LDA": 59.7}, {"member": "Sr", "r²SCAN+rVV10": 65.4, "PBEsol": 58.3, "LDA": 61.6}, {"member": "Zn", "note": "By formal charges, its ions' shifts give a polarisation in µC/cm² of 0.3 in r²SCAN+rVV10, 3.3 in PBEsol and 0 in the LDA. Its own record lists a doubt.", "r²SCAN+rVV10": 23.2, "PBEsol": 24.7, "LDA": 20.8}], "agreement": {"margin": 0.7, "all methods": {"on_each_member's_sign": {"agree": 5, "disagree": 0}, "on_each_pair's_order": {"agree": 10, "disagree": 0}}, "PBEsol against r²SCAN+rVV10": {"on_each_member's_sign": {"agree": 5, "disagree": 0}, "on_each_pair's_order": {"agree": 10, "disagree": 0}, "mean_difference": -4.96, "mean_absolute_difference_as_percent_of_the_mean_size": 10.1, "mean_absolute_difference_in_changes_between_members_as_percent_of_their_mean_size": 15.7}, "LDA against r²SCAN+rVV10": {"on_each_member's_sign": {"agree": 5, "disagree": 0}, "on_each_pair's_order": {"agree": 10, "disagree": 0}, "mean_difference": -3.14, "mean_absolute_difference_as_percent_of_the_mean_size": 5.7, "mean_absolute_difference_in_changes_between_members_as_percent_of_their_mean_size": 10.9}}}, {"quantity": "the permittivity between fields of ±1 MV/cm along the most polarisable axis", "methods_and_checks": ["DFT in VASP at 0 K, in small ordered cells, from structures that the learned potential PET-MAD proposed. Each functional has its own relaxations. For such cells it has no check against measurements. A doped cell is one arrangement in one shape of cell, either of which can decide the sign of a change."], "members": [{"member": "Ba", "r²SCAN+rVV10": 23.0, "PBEsol": 28.4, "LDA": 28.4}, {"member": "Be", "r²SCAN+rVV10": 12.6, "PBEsol": 13.9, "LDA": 13.1}, {"member": "Mg", "r²SCAN+rVV10": 16.7, "PBEsol": 18.1, "LDA": 16.8}, {"member": "Sr", "r²SCAN+rVV10": 15.4, "PBEsol": 17.3, "LDA": 16.3}, {"member": "Zn", "note": "Its own record lists a doubt.", "PBEsol": 40.2, "LDA": 33.5}]}, {"quantity": "the gap, in eV", "methods_and_checks": ["DFT in VASP at 0 K, in small ordered cells, from structures that the learned potential PET-MAD proposed. Each functional has its own relaxations, but for the hybrids and any G₀W₀, which are on the r²SCAN+rVV10 structures. Of the checks against measurements that bear on such cells, HSE06 passed 1 and missed none, as the members' records say. A doped cell is one arrangement in one shape of cell, either of which can decide the sign of a change."], "members": [{"member": "Ba", "r²SCAN+rVV10": 3.61, "PBEsol": 3.05, "LDA": 2.88, "HSE06": 4.77, "dielectric-dependent hybrid": 5.53}, {"member": "Be", "r²SCAN+rVV10": 4.51, "PBEsol": 3.92, "LDA": 3.82, "HSE06": 5.71, "dielectric-dependent hybrid": 6.66}, {"member": "Mg", "r²SCAN+rVV10": 4.32, "PBEsol": 3.7, "LDA": 3.6, "HSE06": 5.5, "dielectric-dependent hybrid": 6.36}, {"member": "Sr", "r²SCAN+rVV10": 4.07, "PBEsol": 3.46, "LDA": 3.35, "HSE06": 5.23, "dielectric-dependent hybrid": 6.05}, {"member": "Zn", "note": "Its own record lists a doubt.", "r²SCAN+rVV10": 4.23, "PBEsol": 3.51, "LDA": 3.74, "HSE06": 5.27, "dielectric-dependent hybrid": 5.97}], "agreement": {"margin": 0.02, "all methods": {"on_each_member's_sign": {"agree": 5, "disagree": 0}, "on_each_pair's_order": {"agree": 8, "disagree": 2}}, "PBEsol against r²SCAN+rVV10": {"on_each_member's_sign": {"agree": 5, "disagree": 0}, "on_each_pair's_order": {"agree": 10, "disagree": 0}, "mean_difference": -0.62, "mean_absolute_difference_as_percent_of_the_mean_size": 14.9, "mean_absolute_difference_in_changes_between_members_as_percent_of_their_mean_size": 17.1}, "LDA against r²SCAN+rVV10": {"on_each_member's_sign": {"agree": 5, "disagree": 0}, "on_each_pair's_order": {"agree": 9, "disagree": 1}, "mean_difference": -0.67, "mean_absolute_difference_as_percent_of_the_mean_size": 16.2, "mean_absolute_difference_in_changes_between_members_as_percent_of_their_mean_size": 24.9}, "HSE06 against r²SCAN+rVV10": {"on_each_member's_sign": {"agree": 5, "disagree": 0}, "on_each_pair's_order": {"agree": 10, "disagree": 0}, "mean_difference": 1.15, "mean_absolute_difference_as_percent_of_the_mean_size": 27.7, "mean_absolute_difference_in_changes_between_members_as_percent_of_their_mean_size": 16.6}, "dielectric-dependent hybrid against r²SCAN+rVV10": {"on_each_member's_sign": {"agree": 5, "disagree": 0}, "on_each_pair's_order": {"agree": 9, "disagree": 1}, "mean_difference": 1.97, "mean_absolute_difference_as_percent_of_the_mean_size": 47.4, "mean_absolute_difference_in_changes_between_members_as_percent_of_their_mean_size": 45.9}}}]}